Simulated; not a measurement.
{"formula": "Ca3Au3Ge", "space_group": "C2/m", "property": "orbital make-up of the electronic states", "method": {"name": "r²SCAN, with Löwdin's projections of the states", "program": "our DFT code", "known_error": "In our tests on 61 crystals, our DFT code and VASP agreed within 0.05 eV on a centre and 1 point on a share nine times in ten, but another choice of orbitals often changes a share by 10 to 60% of itself, and typically moves a centre by 0.1 eV, or by 0.3 for an early metal's d and 0.7 for a metal's p."}, "notes": ["Our DFT code projects the states on free atoms' orbitals, made orthogonal by Löwdin's method, and our own script averages over energy, so counts and shares are approximate.", "A shell's centre is the mean energy of the middle 80% of its filled states, over all its element's atoms, and its marks are the means around their 10% and 90% points. Its count includes its share of the bonds, so a formally empty shell has one too.", "Energies are from the Fermi level, and states are counted down to −12 eV, or −17 for Ge 4s and Ge 4p. A shell may have gaps between its marks, so its centre is a mean and needn't be a level. Weight in a distant band can pull a mark far out, and the centre too.", "Densities of states are of both spins, and are converged to about 5%, except beside narrow peaks and in dips. Those at the Fermi level are averaged over about 0.1 eV, so beside a steep edge they take in its tail.", "The rest of the states lies in shells that aren't named, such as most elements' outer s, or in no orbital, as between the atoms. Most metals' empty p shells aren't projected on, so their neighbours' counts and shares take in part of that weight.", "The empty d shell of Ca is projected on for the shares, and not for the counts.", "The d shell of Ca is wide enough to take in part of the neighbours' states, so its weight at the Fermi level can be too high.", "These states are calculated without spin–orbit coupling, which would split Au 5d."], "values": {"filled_shells": {"Au 5d": {"electrons_per_atom": 9.8, "centre_eV": -4.8, "lower_mark_eV": -5.7, "upper_mark_eV": -3.7}, "Ge 4s": {"electrons_per_atom": 1.7, "centre_eV": -8.38, "lower_mark_eV": -10.1, "upper_mark_eV": -2.5}, "Ge 4p": {"electrons_per_atom": 3.6, "centre_eV": -2.68, "lower_mark_eV": -5.9, "upper_mark_eV": -0.3}}, "states_at_the_fermi_level_per_eV_per_atom": 0.42, "mean_states_per_eV_per_atom_in_ranges_from_the_fermi_level": {"−1.5 to 0 eV": 0.41, "−0.3 to 0 eV": 0.48, "0 to 0.3 eV": 0.47, "0 to 1.5 eV": 0.52}, "shares_at_the_fermi_level_percent": {"Ca 3d": 35, "Ge 4p": 25, "Au 5d": 7, "Ge 4s": 1, "the rest": 32}, "states_at_the_fermi_level_per_eV_per_atom_of_its_element": {"Ca 3d": 0.35, "Au 5d": 0.07, "Ge 4s": 0.031, "Ge 4p": 0.75}}, "structure": {"cell": {"a": 10.884, "b": 4.29, "c": 15.147, "beta": 109.08}, "sites": [["Ca", "4i", 0.0305, 0, 0.3901], ["Ca", "4i", 0.1056, 0, 0.9209], ["Ca", "4i", 0.2472, 0, 0.2333], ["Au", "4i", 0.3601, 0, 0.456], ["Au", "4i", 0.3848, 0, 0.9227], ["Au", "4i", 0.4704, 0, 0.7662], ["Ge", "4i", 0.2623, 0, 0.6102]], "relaxed_in": "r²SCAN", "starting_structure": "a calculated one from the Alexandria database"}, "ground_state": {"method": "r²SCAN", "program": "our DFT code", "energy_above_hull_meV_per_atom": 59, "magnetic_order": "none"}, "notes_on_the_results": {"notes": ["Within 1.5 eV of the Fermi level the density of states, per eV and atom and averaged over about 0.1 eV, is highest (0.67) at +0.85 eV. Within 1.5 eV of the Fermi level it is lowest (0.27) at −1.10 eV."]}, "run_times": {"this_property": ["Our DFT code, r²SCAN single point with density of states, 2 runs (14 atoms, 9×9×9 k-mesh, 17×17×17 k-mesh for the density of states): 3.0 to 7.6 min each on 16 vCPUs.", "Of these, the runs added for the analysis of the shells (methods run: r²SCAN) used 49 vCPU-minutes.", "Of these, the runs added for the analysis of the Fermi level (methods run: r²SCAN) used 2.0 vCPU-hours.", "A calculation may also rest on runs that weren't added for it."]}}